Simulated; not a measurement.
{"material": "amorphous Si₇₈Y₂₂ oxynitride with 73% N", "family": "silicate glasses and oxynitrides", "design": {"base": "Si", "second": "Y", "second_percent": 22, "third": null, "third_percent": 0, "fourth": null, "fourth_percent": 0, "nitrogen": 73}, "nominal_atomic_percent": {"N": 42.39, "O": 15.68, "Si": 32.71, "Y": 9.23}, "method": "One cell of this glass, which learned potentials quenched from the melt and DFT then relaxed. One cell's values scatter about the glass's. Springs kept the hot anions from pairing. So fast a quench leaves more disorder than a real glass has, and the composition may really crystallise or unmix. VASP then calculated the cells in r²SCAN+rVV10 at one k-point, without spin. A cell counts as relaxed if no force is over 0.15 eV/Å. A learned potential proposes how the ions follow a strain or a field, and directions in which it slides are pinned. That can leave one cell's modulus a fifth too high. The moduli are Voigt's averages, an upper bound. Neighbours are counted within 1.32 times the cation's usual distance to its three nearest anions, and their means are over the cations. The mean bond length averages each kind of bond's median. The formation energy is from the elements' crystals and molecules, whose runs had their own cutoff and k-meshes, with no correction. The electrons' responses are plain r²SCAN's. The spectrum is of independent electrons on a finer mesh, with the empty bands raised by HSE06's shift. Tauc's line is fitted where α is 30,000 to 200,000 per cm, and no gap is given where it ends well below the cells' lowest transitions. The index is at 633 nm, from ε∞ in a finite field, with that spectrum's dispersion.", "check_against_measurements": {"summary": "Against measurements on dense films and bulk glasses of oxides and oxynitrides, this method's mean error, and its root-mean-square error in a change, were: density 1% low and 5% (45 cases); Young's modulus 18% low and 21% (29 cases); index 1% high and 3% (34 cases); dielectric constant κ 3% low and 37% (76 cases); Tauc gap 13% low and 23% (31 cases, and 1 with no value). Over amorphous materials of all sorts, they were 1% high and 2% for 50 bond lengths, and 1% high and 13% for 53 coordination numbers. No formation energy or thermal conductivity was compared.", "properties": {"density": {"bar": "met", "least_change_taken_as_resolved": "12%"}, "Young's modulus": {"bar": "missed, with an error in a change of 21% (23% among films), against a bar of 11% and 64% for predicting no change", "least_change_taken_as_resolved": "26%"}, "refractive index": {"bar": "missed, with an error in a change of 4.1% among films, against a bar of 3.5% and 19% for predicting no change", "least_change_taken_as_resolved": "7%"}, "dielectric constant κ": {"bar": "missed, with an error in a change of 37% (45% among films), against a bar of 15% and 90% for predicting no change", "least_change_taken_as_resolved": "45%"}, "Tauc gap": {"bar": "missed, with an error in a change of 23%, against a bar of 9% and 39% for predicting no change", "least_change_taken_as_resolved": "26%"}, "mean bond length": {"bar": "missed, with an error in a change of 2.7% among films, against a bar of 2% and 22% for predicting no change", "least_change_taken_as_resolved": "4%"}, "mean coordination number": {"bar": "missed, with an error in a change of 13% (15% among films), against a bar of 10% and 69% for predicting no change", "least_change_taken_as_resolved": "17%"}}}, "atoms_in_the_cell": {"N": 43, "O": 15, "Si": 33, "Y": 9}, "density_g_per_cm3": 3.546, "youngs_modulus_gpa": 170.941, "mean_coordination": 4.524, "mean_bond_length_angstrom": 1.941, "formation_energy_ev_per_atom": -1.716, "static_dielectric_constant": 11.245, "refractive_index": 2.025, "tauc_gap_ev": 4.243, "bulk_modulus_gpa": 106.479, "shear_modulus_gpa": 69.351, "electronic_dielectric_constant": 3.969, "hse06_gap_between_levels_at_gamma_ev": 4.18, "failures": [], "structure_from_the_learned_potential": {"cubic_cell_side_angstrom": 10.653, "positions_angstrom": {"N": [[9.268, 6.702, 4.007], [7.42, 5.719, 2.03], [4.149, 0.842, 6.541], [1.602, 7.024, 7.704], [2.833, 1.94, 8.668], [4.878, 0.436, 9.296], [3.762, 1.472, 3.959], [10.33, 8.369, 5.998], [5.64, 0.633, 1.756], [1.387, 0.693, 2.633], [4.733, 2.936, 0.042], [0.625, 3.82, 9.461], [9.49, 8.813, 1.066], [3.813, 6.302, 6.275], [0.396, 0.313, 5.98], [0.132, 2.434, 1.085], [9.17, 4.099, 2.874], [2.807, 0.8, 0.439], [1.709, 8.972, 4.298], [3.911, 5.319, 1.165], [8.495, 0.405, 1.792], [4.976, 8.892, 6.644], [7.16, 4.686, 4.714], [5.917, 5.191, 9.764], [6.807, 10.395, 7.291], [5.833, 10.272, 4.415], [0.968, 5.435, 1.136], [5.401, 3.646, 2.869], [7.199, 8.487, 2.518], [1.703, 8.752, 1.609], [9.518, 9.461, 3.94], [2.758, 3.287, 2.065], [6.003, 2.438, 5.489], [2.309, 5.679, 3.558], [0.082, 0.053, 10.604], [3.581, 6.932, 9.282], [7.387, 8.266, 5.484], [4.989, 7.579, 4.14], [7.972, 0.139, 9.743], [7.375, 2.948, 0.746], [0.814, 8.175, 9.812], [6.862, 2.453, 8.717], [2.478, 9.711, 8.351]], "O": [[7.482, 2.058, 3.32], [5.488, 7.455, 0.615], [1.037, 2.867, 6.943], [1.184, 2.779, 4.162], [9.346, 4.502, 0.224], [10.563, 5.552, 6.329], [6.744, 7.439, 8.136], [8.174, 5.117, 8.381], [3.585, 3.624, 5.484], [9.38, 2.561, 5.671], [9.879, 1.376, 7.995], [3.778, 9.822, 2.695], [2.728, 4.53, 7.919], [7.872, 6.978, 10.429], [9.615, 7.442, 8.104]], "Si": [[6.507, 3.206, 4.047], [9.01, 10.36, 0.289], [8.675, 9.432, 2.478], [4.373, 3.646, 1.568], [2.126, 9.769, 2.89], [7.201, 6.188, 9.093], [4.301, 7.742, 5.647], [7.093, 1.479, 1.809], [1.188, 1.08, 0.906], [2.377, 5.02, 1.997], [2.235, 8.129, 8.908], [8.255, 4.302, 1.477], [0.342, 9.629, 5.005], [6.659, 8.622, 7.037], [3.798, 1.681, 10.071], [6.224, 3.412, 10.017], [3.059, 6.108, 7.776], [3.466, 0.408, 8.047], [6.635, 0.678, 8.777], [2.33, 2.083, 3.231], [0.495, 9.055, 0.515], [8.3, 5.391, 3.624], [4.329, 2.2, 5.457], [6.325, 8.612, 4.07], [4.825, 0.352, 3.222], [0.043, 7.007, 6.952], [1.791, 3.254, 8.38], [10.504, 1.77, 6.54], [5.473, 10.509, 6.108], [7.048, 7.177, 1.271], [8.989, 8.068, 4.927], [0.388, 3.981, 0.501], [4.611, 6.172, 10.513]], "Y": [[9.859, 2.04, 3.364], [10.304, 6.216, 9.692], [1.599, 4.521, 5.416], [7.648, 3.575, 6.694], [0.699, 7.131, 3.038], [9.21, 2.38, 9.763], [10.626, 9.859, 8.082], [4.578, 5.353, 4.167], [4.312, 9.73, 0.533]]}}, "structure_relaxed_by_dft": {"cubic_cell_side_angstrom": 10.636, "positions_angstrom": {"N": [[9.267, 6.682, 4.005], [7.426, 5.718, 2.024], [4.129, 0.84, 6.521], [1.59, 6.993, 7.689], [2.819, 1.932, 8.655], [4.863, 0.443, 9.272], [3.762, 1.475, 3.946], [10.327, 8.343, 5.984], [5.636, 0.624, 1.731], [1.39, 0.692, 2.642], [4.722, 2.94, 0.034], [0.613, 3.814, 9.438], [9.495, 8.787, 1.074], [3.793, 6.285, 6.256], [0.399, 0.312, 5.958], [0.129, 2.43, 1.093], [9.15, 4.082, 2.875], [2.801, 0.813, 0.448], [1.736, 8.953, 4.3], [3.906, 5.316, 1.171], [8.486, 0.4, 1.789], [4.964, 8.88, 6.613], [7.15, 4.683, 4.707], [5.912, 5.184, 9.75], [6.796, 10.378, 7.279], [5.83, 10.264, 4.403], [0.962, 5.435, 1.125], [5.409, 3.635, 2.853], [7.201, 8.469, 2.524], [1.746, 8.762, 1.587], [9.52, 9.438, 3.934], [2.748, 3.293, 2.068], [5.993, 2.446, 5.495], [2.286, 5.679, 3.556], [0.092, 0.05, 10.578], [3.576, 6.908, 9.266], [7.38, 8.246, 5.476], [4.983, 7.561, 4.129], [7.963, 0.123, 9.722], [7.363, 2.932, 0.741], [0.814, 8.142, 9.807], [6.868, 2.447, 8.704], [2.464, 9.693, 8.348]], "O": [[7.468, 2.04, 3.326], [5.484, 7.448, 0.608], [1.036, 2.86, 6.923], [1.175, 2.786, 4.165], [9.326, 4.487, 0.227], [10.488, 5.521, 6.364], [6.719, 7.431, 8.127], [8.189, 5.125, 8.395], [3.559, 3.623, 5.461], [9.363, 2.555, 5.654], [9.872, 1.367, 7.984], [3.792, 9.807, 2.689], [2.733, 4.51, 7.908], [7.865, 6.981, 10.412], [9.586, 7.481, 8.103]], "Si": [[6.499, 3.199, 4.047], [9.005, 10.337, 0.288], [8.671, 9.415, 2.479], [4.366, 3.639, 1.566], [2.144, 9.755, 2.895], [7.186, 6.19, 9.087], [4.272, 7.731, 5.627], [7.082, 1.472, 1.803], [1.185, 1.084, 0.911], [2.367, 5.019, 1.992], [2.222, 8.108, 8.889], [8.238, 4.285, 1.478], [0.354, 9.604, 4.995], [6.641, 8.611, 7.02], [3.791, 1.682, 10.055], [6.216, 3.404, 9.994], [3.054, 6.087, 7.762], [3.452, 0.403, 8.026], [6.624, 0.674, 8.762], [2.326, 2.089, 3.236], [0.514, 9.041, 0.511], [8.29, 5.381, 3.618], [4.32, 2.204, 5.448], [6.314, 8.605, 4.066], [4.835, 0.363, 3.205], [0.027, 6.99, 6.953], [1.782, 3.241, 8.364], [10.491, 1.762, 6.523], [5.466, 10.505, 6.09], [7.045, 7.175, 1.278], [8.979, 8.049, 4.921], [0.385, 3.972, 0.498], [4.605, 6.161, 10.498]], "Y": [[9.839, 2.016, 3.374], [10.254, 6.213, 9.685], [1.571, 4.531, 5.416], [7.661, 3.618, 6.677], [0.692, 7.118, 3.004], [9.184, 2.381, 9.733], [10.577, 9.828, 8.07], [4.559, 5.342, 4.152], [4.252, 9.695, 0.52]]}}, "run_times": ["melt and quench on the learned potential PET-MAD-S 1.6 (with VASP's single points, to correct its pressure), 6 runs (98 to 100 atoms): 5,236 to 7,426 s each on 4 vCPUs (AMD EPYC).", "r²SCAN+rVV10 relaxation in VASP, 6 runs (98 to 100 atoms): 267 to 1,134 s each on 16 vCPUs (AMD EPYC).", "r²SCAN response to a field in VASP, 4 runs (98 to 100 atoms): 1,312 to 1,341 s each on 16 vCPUs (AMD EPYC, Intel Xeon).", "r²SCAN+rVV10 force constants in VASP, 4 runs (98 to 100 atoms): 573 to 647 s each on 16 vCPUs (AMD EPYC, Intel Xeon).", "r²SCAN+rVV10 elastic constants in VASP, 6 runs (98 to 100 atoms): 374 to 978 s each on 16 vCPUs (AMD EPYC, Intel Xeon).", "HSE06 levels in VASP, 4 runs (98 to 100 atoms): 134 to 169 s each on 16 vCPUs (AMD EPYC).", "r²SCAN optical spectrum in VASP, 4 runs (98 to 100 atoms): 539 to 708 s each on 16 vCPUs (AMD EPYC)."]}